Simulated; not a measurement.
{"material": "amorphous Si₂N₂O", "defect": "Cl in place of O", "method": "These results are calculated by density functional theory, in the hybrid HSE06 unless a key names another functional. The film is modelled by 6 periodic cells, with no surface, which were chosen from 32 for a low energy, a wide gap and few dangling bonds. First the learned potential PET-MAD-S 1.6 quenched 1 from the melt at about 60 K/ps, with springs to keep hot anions from pairing; learned NEP potentials quenched 5 from the melt at about 4 K/ps and a chosen density, with springs against gas molecules, and the learned PET-MAD-S 1.6 annealed those. r²SCAN then aged each by keeping whichever of over 100 local disturbances lowered it, and r²SCAN+rVV10 relaxed it to zero stress. Plain r²SCAN then relaxed its atoms once more. Each site is a random O atom of a cell. The film only relaxes about the defect, and isn't melted or annealed with it, so an impurity that was there during growth may be bonded otherwise. Our plane-wave PAW DFT code relaxed each charge at fixed volume and spin, first in r²SCAN (500 eV) from distorted starts and from the neighbouring charges' structures, and then in HSE06 (450 eV) from the best of those, at the k-point (¼, ¼, ¼), with Γ too for the band edges. Spin–orbit coupling and zero-point motion are left out. Charged cells have Kumagai and Oba's correction, and vertical levels that of Gake et al., both in our own code, with the film's dielectric constants from perturbation theory in r²SCAN, at Γ in one to three of its cells.", "known_error": "In our tests, mostly on vacancies, H and main-group guests in oxides and nitrides, a site's thermodynamic level in HSE06 moved by 0.05 eV in VASP at the same structures (root mean square), by 0.2 in a cell four times as large, and by 0.2 with 60% more starts, which moved a mean of six sites by 0.1. Most hardly moved, and a few by 1 eV or more. Those starts moved HSE06's vertical levels by 0.4 eV, and formation energies in both HSE06 and r²SCAN by 0.2, apart from two sites in Si₃N₄. Where we compared them, HSE06's gaps of such cells lay from about 1.5 eV under measured ones (SiO₂ and AlN) to about 1 over (Nb₂O₅), so whether a level near an edge is in a real film's gap isn't settled.", "check_against_measurements": "We found no measured level of an identified defect in an amorphous nitride. In HSE06, eleven vertical levels in amorphous oxides were 0.9 eV from measured absorption, photoemission and detrapping energies (root mean square), which misses our bar of 0.6, though an absorption also has the attraction that these leave out. The error in a change was 1.2 eV, against 2.1 for predicting none. HSE06's thermodynamic levels in two silicate glasses failed against redox potentials in melts: under 80% of pairs were in order, and changes were worse than predicting none. A melt compensates each charge and these cells don't, and the errors follow the defect's charge, by about 1 eV for each unit.", "definitions": "A level is the Fermi level at which two relaxed charges are equal in energy, whatever barrier lies between them. A vertical level keeps the atoms of its first charge, and has no attraction between electron and hole. Each method's edges are its own highest filled and lowest empty levels of the same cell with nothing added. They can be tail states, and they and the film's own traps can lie on the miscoordinated atoms that a fast quench leaves. U is the level at which a charge gains an electron less that at which it loses one. It is given only at sites where every carrier is on or beside the defect, so its mean needn't be the difference of the mean levels. A carrier counts as spread if under about half of it lies in a sphere of 15 atoms' volume. So small a cell can't hold a shallow, hydrogen-like state. A state with no unpaired electron is spin-restricted. Each method has its own state of each charge, which is the lowest that it found, except that one with a spread carrier has to be 0.7 eV lower to count, and one with a carrier trapped elsewhere 0.5 eV. Charges that weren't tried can be lower, as the film itself can trap further carriers. A bond is any contact within 0.45 Å of the covalent radii's sum that no third atom bridges at over 80°. Formation energies have the Fermi level at the method's own valence edge, and exchange atoms with Cl₂ molecules and O₂ molecules. They leave out what the glass itself gained, where undoing the defect shows a gain. An atom's spin or share is that in its Voronoi cell.", "charges_tried": ["+1", "0", "−1"], "site": "2 of 6", "place_angstrom": [8.79, 10.11, 2.89], "bonds_of_the_O_that_was_there_in_r2scan": "Si at 1.63, Si at 1.63 Å", "the_host_cells_atoms_by_number_of_bonds_in_r2scan": {"N": {"3": 44}, "O": {"2": 21, "3": 1}, "Si": {"4": 43, "5": 1}}, "structure_before_relaxing_made_from_the_r2scan_host": {"lattice_angstrom": [[11.263, -0.016, 0.034], [-0.017, 10.903, 0.056], [0.034, 0.056, 10.665]], "positions_angstrom": {"N1": [6.02, 0.72, 3.54], "N2": [8.65, 7.94, 7.77], "N3": [4.71, 7.51, 4.01], "N4": [7.74, 3.04, 8.18], "N5": [6.32, 3.41, 5.76], "N6": [2.37, 7.29, 5.45], "N7": [6.5, 10.7, 0.97], "N8": [9.62, 5.68, 1.91], "N9": [10.69, 3.6, 8.2], "N10": [6.73, 6.62, 5.93], "N11": [1.25, 10.53, 1.09], "N12": [2.36, 8.03, 0.31], "N13": [1.79, 3.39, 8.07], "N14": [4.74, 6.95, 9.86], "N15": [2.64, 7.97, 8.29], "N16": [6.69, 5.69, 8.48], "N17": [4.61, 8.49, 6.54], "N18": [7.08, 6.24, 0.83], "N19": [3.99, 10.61, 2.2], "N20": [11.16, 1.14, 9.6], "N21": [6.16, 3.87, 10.51], "N22": [10.05, 3.63, 3.53], "N23": [0.13, 8.1, 6.72], "N24": [7.45, 0.67, 6.04], "N25": [9.88, 1.01, 4.5], "N26": [3.45, 3.3, 0.99], "N27": [0.91, 2.76, 0.24], "N28": [10.05, 10.53, 7.37], "N29": [9.3, 9.41, 5.38], "N30": [0.41, 9.38, 9.29], "N31": [7.08, 8.58, 10.02], "N32": [9.05, 10.04, 9.87], "N33": [0.37, 3.45, 5.36], "N34": [3.88, 5.75, 7.33], "N35": [4.93, 4.99, 4.56], "N36": [2.87, 6.47, 2.73], "N37": [0.07, 6.18, 4.13], "N38": [4.34, 9.75, 10.13], "N39": [4.14, 2.52, 3.79], "N40": [4.3, 4.11, 8.98], "N41": [4.5, 10.82, 5.25], "N42": [9.05, 2.83, 6.14], "N43": [6.81, 9.15, 4.66], "N44": [0.33, 7.7, 1.61], "O45": [0.87, 5.58, 6.73], "O46": [2.13, 9.99, 6.81], "O47": [8.67, 4.71, 10.08], "O48": [5.34, 8.25, 1.4], "O49": [2.15, 9.01, 3.32], "O50": [10.62, 1.09, 1.84], "O51": [9.45, 7.24, 10.31], "O52": [1.65, 5.37, 0.57], "O53": [4.24, 11.06, 7.78], "O54": [6.55, 0.19, 8.98], "O55": [9.15, 7.69, 3.39], "O56": [7.66, 3.94, 2.01], "O57": [3.64, 3.22, 6.32], "O58": [5.13, 4.85, 2.14], "O59": [8.9, 5.35, 7.1], "O60": [8.21, 1.54, 2.19], "O61": [2.38, 0.68, 3.57], "O62": [4.5, 1.57, 9.88], "O63": [5.68, 2.27, 1.63], "O64": [7.86, 5.13, 4.17], "O65": [1.39, 3.97, 2.74], "Si66": [9.17, 3.78, 7.54], "Si67": [4.98, 9.83, 1.1], "Si68": [5.76, 7.96, 5.31], "Si69": [3.78, 10.08, 6.59], "Si70": [7.27, 4.25, 9.29], "Si71": [7.35, 10.28, 10.2], "Si72": [10.47, 6.95, 2.75], "Si73": [2.31, 10.43, 2.49], "Si74": [4.16, 0.69, 3.67], "Si75": [7.44, 2.35, 6.53], "Si76": [3.55, 8.22, 9.74], "Si77": [7.74, 6.49, 7.34], "Si78": [1.84, 6.79, 1.35], "Si79": [8.65, 8.37, 9.45], "Si80": [8.77, 5.95, 0.44], "Si81": [2.97, 7.76, 3.92], "Si82": [6.52, 4.7, 1.21], "Si83": [4.6, 3.12, 10.29], "Si84": [6.26, 10.78, 5.0], "Si85": [4.7, 3.4, 5.12], "Si86": [1.82, 3.86, 1.15], "Si87": [3.39, 7.29, 6.86], "Si88": [8.44, 8.99, 4.02], "Si89": [8.8, 4.58, 2.96], "Si90": [10.44, 10.63, 9.03], "Si91": [3.3, 4.08, 7.65], "Si92": [0.54, 2.77, 9.19], "Si93": [6.69, 1.04, 2.08], "Si94": [9.17, 0.13, 5.87], "Si95": [4.92, 0.19, 9.16], "Si96": [4.42, 5.98, 3.3], "Si97": [4.96, 5.7, 8.7], "Si98": [6.57, 5.06, 5.15], "Si99": [0.39, 1.11, 0.57], "Si100": [9.43, 0.71, 2.86], "Si101": [6.05, 7.44, 0.16], "Si102": [0.29, 4.42, 3.88], "Si103": [0.62, 4.0, 6.96], "Si104": [0.92, 8.96, 0.34], "Si105": [0.73, 6.83, 5.68], "Si106": [1.29, 8.92, 7.8], "Si107": [9.85, 8.82, 6.84], "Si108": [4.48, 3.11, 2.29], "Si109": [10.15, 2.64, 4.91], "Cl110": [8.79, 10.11, 2.89]}}, "gap_in_hse06_ev": 4.63, "gap_in_r2scan_ev": 3.67, "levels": [{"charges": "+1/0", "above_valence_edge_in_hse06_ev": 3.07, "below_conduction_edge_in_hse06_ev": 1.56, "above_valence_edge_in_r2scan_ev": 2.34, "notes_on_hse06": ["Here the spin changes on the atoms beside the Cl, and hardly on the Cl itself."]}, {"charges": "0/−1", "above_valence_edge_in_hse06_ev": 2.34, "below_conduction_edge_in_hse06_ev": 2.28, "above_valence_edge_in_r2scan_ev": 1.7, "notes_on_hse06": ["Here the spin changes on the atoms beside the Cl, and hardly on the Cl itself."]}, {"charges": "+1/−1", "above_valence_edge_in_hse06_ev": 2.71, "below_conduction_edge_in_hse06_ev": 1.92, "above_valence_edge_in_r2scan_ev": 2.02}], "vertical_levels": [{"from_charge": "0", "to_charge": "+1", "above_valence_edge_in_hse06_ev": 1.06, "below_conduction_edge_in_hse06_ev": 3.57}, {"from_charge": "0", "to_charge": "−1", "above_valence_edge_in_hse06_ev": 4.65, "below_conduction_edge_in_hse06_ev": -0.03, "notes_on_hse06": ["Here it lies within the conduction band."]}], "u_by_charge_in_hse06_ev": {"0": -0.72}, "states_in_hse06": [{"charge": "+1", "unpaired_electrons": 0, "lowest_of_the_charges_tried_at_fermi_levels": "below 2.71 eV", "formation_energy_in_hse06_ev": 2.38, "formation_energy_in_r2scan_ev": 2.96, "correction_included_in_hse06_ev": 0.34, "bonds_of_the_added_Cl": "Si at 2.05 Å", "unpaired_electrons_tried_in_either_method": [0], "starts": {"HSE06": 2, "r²SCAN": 10}, "largest_force_ev_per_angstrom": 0.041, "relaxed_positions_of_atoms_that_moved_over_0.15_angstrom": {"N22": [9.99, 3.43, 3.46], "N27": [1.03, 2.75, 0.14], "O50": [10.75, 1.33, 1.79], "O55": [9.21, 7.46, 3.7], "O64": [7.93, 5.04, 4.27], "Si88": [8.41, 8.8, 4.11], "Si100": [9.67, 1.64, 2.89], "Si109": [10.16, 2.66, 5.07], "Cl110": [8.85, 9.74, 2.34]}}, {"charge": "0", "unpaired_electrons": 1, "carriers": "on or beside the defect", "formation_energy_in_hse06_ev": 5.44, "formation_energy_in_r2scan_ev": 5.31, "bonds_of_the_added_Cl": "Si at 2.06 Å", "atoms_with_most_spin": [{"atom": "Si88", "spin": 0.57, "from_the_added_atom_angstrom": 2.7, "bonds": "O at 1.65, N at 1.68, N at 1.75 Å"}, {"atom": "Cl110", "spin": 0.1}], "unpaired_electrons_tried_in_either_method": [1], "starts": {"HSE06": 1, "r²SCAN": 14}, "largest_force_ev_per_angstrom": 0.044, "relaxed_positions_of_atoms_that_moved_over_0.15_angstrom": {"N27": [1.07, 2.79, 0.12], "N43": [6.76, 9.1, 4.91], "O50": [10.85, 1.55, 1.87], "O60": [8.28, 1.41, 2.23], "Si88": [8.29, 8.95, 4.08], "Si100": [9.7, 0.88, 2.76], "Cl110": [9.74, 9.9, 2.0]}}, {"charge": "−1", "unpaired_electrons": 0, "carriers": "on or beside the defect", "lowest_of_the_charges_tried_at_fermi_levels": "above 2.71 eV", "formation_energy_in_hse06_ev": 7.79, "formation_energy_in_r2scan_ev": 7.0, "correction_included_in_hse06_ev": 0.16, "bonds_of_the_added_Cl": "Si at 2.02 Å", "shortest_new_or_shortened_unbridged_contacts_between_the_films_cations": ["Si88–Si100 at 2.32 Å"], "unpaired_electrons_tried_in_either_method": [0, 2], "starts": {"HSE06": 1, "r²SCAN": 17}, "largest_force_ev_per_angstrom": 0.053, "relaxed_positions_of_atoms_that_moved_over_0.15_angstrom": {"N1": [5.96, 0.58, 3.6], "N8": [9.56, 5.91, 2.04], "N15": [2.5, 7.88, 8.29], "N17": [4.42, 8.48, 6.63], "N24": [7.43, 0.85, 6.09], "N37": [0.2, 6.09, 4.07], "N41": [4.33, 10.94, 5.32], "N42": [9.04, 3.01, 6.13], "N43": [6.67, 9.31, 5.39], "N44": [0.49, 7.5, 1.37], "O52": [1.9, 5.3, 0.48], "O55": [10.44, 8.3, 3.45], "O60": [8.25, 1.27, 2.29], "O63": [5.84, 2.29, 1.74], "Si68": [5.69, 8.04, 5.5], "Si72": [10.79, 6.94, 2.69], "Si78": [2.04, 6.74, 1.23], "Si84": [6.14, 10.81, 5.2], "Si88": [9.24, 9.33, 3.66], "Si100": [9.59, 0.62, 2.94], "Cl110": [7.69, 8.43, 2.73]}}]}